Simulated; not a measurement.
{"formula": "ZnMoO4", "space_group": "P2_1/c", "property": "lattice thermal conductivity", "of": {"temperature_K": 600}, "method": {"name": "the phonons' Boltzmann equation with three-phonon, four-phonon and isotope scattering, and wave-like tunnelling between branches, on forces from r²SCAN", "program": "The DFT code, phono3py 4.13 and FourPhonon 1.3, with our own scripts for the force constants", "known_error": "In our tests near 300 K, some in PBEsol, crystals that were too anharmonic for this method or had imaginary modes came out at 0.3 to 4 times the measured value."}, "notes": ["The crystal is taken as perfectly ordered, and any mixing of its elements on one kind of site, as in a solid solution, would usually lower the conductivity, and greatly if their masses differ widely.", "An element's sites are numbered in the order in which the structure lists them.", "Wavevectors q are in the reciprocal axes of the conventional cell.", "The remaining notes are on the crystal's structure and ground state.", "In a wide-gap oxide of Ti, V, Nb, Ta, Mo or W, the gap in r²SCAN is typically 0 to 15% below the measured edge of absorption, by our tests."], "caution": "Some of these results are doubtful; see the notes after them.", "values": {"conductivity_W_per_m_K": null}, "structure": {"cell": {"a": 5.243, "b": 8.404, "c": 8.27, "beta": 113.31}, "sites": [["Zn", "4e", 0.0808, 0.0358, 0.3351], ["Mo", "4e", 0.3553, 0.6967, 0.5675], ["O", "4e", 0.124, 0.6359, 0.0135], ["O", "4e", 0.251, 0.5705, 0.3807], ["O", "4e", 0.3197, 0.5979, 0.7446], ["O", "4e", 0.305, 0.23, 0.3696]], "relaxed_in": "r²SCAN", "starting_structure": "a calculated one from the Alexandria database"}, "ground_state": {"method": "r²SCAN", "program": "dft", "energy_above_hull_meV_per_atom": 0, "magnetic_order": "none"}, "notes_on_the_results": {"notes": ["The conductivity isn't settled, since at 600 K the calculated widths of its phonons are on average 10.4% of their frequencies, and we trust this perturbation theory only up to 8%. Without four-phonon scattering, whose calculated rates are unsure once they are so high, the mean width would be 6.9%. The fitted force constants give no imaginary phonon.", "The solution itself came to 1.18 W/(m K), as a mean over directions. That and the figures below may be far off, and count as no values. In our tests, crystals that were too anharmonic mostly came out at 0.4 to 0.9 times their measured conductivities, but CuI at 4 times. The force constants were fitted to the forces in 70 randomly displaced supercells, with Born charges found by perturbation theory with r²SCAN.", "By direction, the solution came to 1.22 W/(m K) along a, 1.07 along b and 1.37 along c, and its principal values are 1.05, 1.07 and 1.41. The lowest lies 20° from the normal to b and c.", "The heat capacity is 2.71 MJ/(m³ K). In displacements as large as classical thermal motion's, the cubic forces are 21% of the harmonic ones. The strongest bonds set that figure, which says little of a loosely held atom. Over all the modes, most of which carry little heat, the phonons' widths are on average 10.4% of their frequencies, and would be 6.9% without four-phonon scattering. Four-phonon collisions make 31% of the scattering of those that carry the heat.", "Half of the heat is carried by phonons below 43 cm⁻¹, and nine tenths below 286, in a spectrum that reaches 968 and whose widest gap runs from 462 to 712. Half is carried by free paths of over 5.1 nm, in modes that hold 0.69% of the heat capacity. Half is carried by phonons that are faster than 2.1 km/s, and half by those that live longer than 2.1 ps. These medians follow whichever modes still carry the heat, so more scattering can raise them.", "By frequency, in steps of 100 cm⁻¹ from zero, the shares of the heat are 77, 11, 3, 2, 1, 0, 0 and 2%, with 5% above 800. By branch, counted from the lowest at each wavevector, the first 6 carry 21, 25, 18, 3, 2 and 2%, and the other 66 together 28%.", "These are the 8 modes with the largest shares of the heat on this mesh of 225 wavevectors, each with its number of equivalent wavevectors, its frequency, speed and lifetime, and their joint share: branch 3 at q = (0, 0, 1/5), ×2, 39 cm⁻¹, 4.6 km/s, 4.9 ps, 3.9%; branch 3 at q = (1/9, 0, 0), ×2, 31 cm⁻¹, 3.7 km/s, 7.4 ps, 3.4%; branch 2 at q = (1/9, 1/5, 0), ×4, 27 cm⁻¹, 2.3 km/s, 8.8 ps, 2.9%; branch 1 at q = (0, 0, 1/5), ×2, 20 cm⁻¹, 2.6 km/s, 11 ps, 2.7%; branch 2 at q = (0, 1/5, 0), ×2, 19 cm⁻¹, 2.3 km/s, 12 ps, 2.5%; branch 3 at q = (0, 1/5, 1/5), ×4, 49 cm⁻¹, 3.5 km/s, 3.0 ps, 2.3%; branch 2 at q = (1/9, 0, 0), ×2, 16 cm⁻¹, 2.2 km/s, 14 ps, 2.3%; branch 2 at q = (0, 0, 1/5), ×2, 22 cm⁻¹, 2.4 km/s, 9.3 ps, 2.0%. The modes nearest Γ also stand for the longer waves that the mesh misses, so their shares, and those of the lowest frequencies, depend on the mesh. The four-phonon rates are sampled at random, so the lifetime and share of a mode that is scattered mostly that way can be far off.", "It would be 27% higher without four-phonon scattering, the same with one isotope of each element, and the same by relaxation times, which treat every collision as resisting the flow. Tunnelling between modes gives 53% of it, or 0.63 W/(m K), which is left out of the shares of the heat above. Our own correction for the longest sound waves, which phono3py's mesh samples poorly, gives 8% of the conductivity. In grains of 100 nm, whose walls scatter every phonon, it is 1.12 W/(m K), or 95% as much. That includes 0.63 W/(m K) of tunnelling, which was calculated again with the walls' scattering added to the modes' widths. Of the heat in those grains, tunnelling aside, half is carried below 48 cm⁻¹ and nine tenths below 301, and the lowest three branches carry 61%. With tunnelling, the conductivity within such a grain is 1.16 W/(m K) along a, 1.03 along b and 1.31 along c. Tunnelling isn't calculated again for the mean values without four-phonon scattering and with one isotope of each element, but is held at 0.63 W/(m K).", "By the fitted force constants, the lowest optical mode at Γ is 69 cm⁻¹, with 52% of its kinetic energy on O (18% on O1 and 14% on O2) and 44% on Mo; and the lowest mode of the waves that double the cell, at q = (0, 1/2, 0), is 39 cm⁻¹, with 48% of its kinetic energy on Mo, 31% on O (11% on O2) and 21% on Zn. Under 40 cm⁻¹ the fit can be off by tens of cm⁻¹, and can hide a weak instability. A mode can be low because its atoms are heavy, so these shares needn't show which atom is held most loosely.", "At 600 K its phonons are strongly damped. Heat then also shifts their frequencies, which is left out, and can change the value by a third or more.", "A separate calculation of its harmonic spectrum, by frozen waves, found no imaginary mode at its own wavevectors.", "The remaining notes are on the crystal's structure and ground state.", "The crystal's relaxation moved far from the starting structure."]}, "run_times": {"this_property": ["Drawing of randomly displaced supercells: 2 s on 4 vCPUs (Intel Xeon).", "r²SCAN single point, 74 runs: from 9 s (72 atoms, 4 k-points) to 37 s (120 atoms, 6 k-points) on 16 vCPUs, summing to 23 min.", "r²SCAN DFPT permittivity and Born charges with their ground state (24 atoms, 36 k-points, further k-points of its own for the field's response): 24 s on 16 vCPUs (AMD EPYC).", "phono3py and FourPhonon, phonon Boltzmann transport with three-phonon scattering and randomly sampled four-phonon processes, after a fit of force constants to given forces (24 atoms, 225 three-phonon q-points): 5.0 min on 16 vCPUs (Intel Xeon).", "Together these used 7.6 vCPU-hours."]}}